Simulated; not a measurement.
{"formula": "Zr6CBi", "space_group": "R-3", "property": "Bader charges", "method": {"name": "r²SCAN, with Bader's analysis of the density", "program": "our DFT code", "known_error": "In our tests on over 100 crystals, our DFT code's and VASP's mean charges of an element differed by 0.01 e in the median, and by about 0.3 e at most, in perchlorates, where our DFT code's match a calculation with all the electrons."}, "notes": ["A Bader charge is not an oxidation state: in a salt it's usually smaller, and in an alloy it also counts how the atoms share the space.", "Our own script averages the atoms' charges, and gives any maximum of the density on a bond between two like atoms of a non-metal or metalloid to those atoms.", "Electrons between the atoms, as in an electride, count as an atom's unless the density has a maximum there.", "The values leave out spin–orbit coupling."], "structure": {"cell": {"a": 8.792, "c": 7.68}, "sites": [["Zr", "18f", 0.0801, 0.5076, 0.818], ["C", "3a", 0, 0, 0], ["Bi", "3b", 0, 0, 0.5]], "relaxed_in": "r²SCAN", "starting_structure": "a calculated one from the Alexandria database"}, "values": {"mean_charges_e": {"Zr": 0.64, "C": -2.37, "Bi": -1.47}, "mean_basin_volumes_Å3": {"Zr": 20.6, "C": 15.1, "Bi": 32.8}}, "ground_state": {"method": "r²SCAN", "program": "our DFT code", "energy_above_hull_meV_per_atom": 68, "magnetic_order": "none"}, "run_times": {"this_property": ["Our DFT code, r²SCAN single point with Bader charges (8 atoms, 540 k-points): 34 s on 4 vCPUs (AMD EPYC)."]}}